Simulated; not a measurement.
{"fragment": "CoO(acac)", "formula": "CoC5H7O3", "abbreviations": {"acac": "acetylacetonate, C5H7O2"}, "face": "Co(0001)", "about": "Part of a network of reactions for the thermal atomic layer deposition of Co on itself. The slab was cut from the crystal at rev-vdW-DF2's lattice (a = 2.478, c = 4.003 Å), and is 6.0 Å thick, with its lowest 50% of atoms held. It's a magnet in rev-vdW-DF2, with up to 1.7 μB on an atom, and the learned potentials that proposed its structures take no spin. In rev-vdW-DF2's tests of this slab with Cl, CO and an adatom, a finer k-mesh than the energies' moved an energy of adsorption by up to 0.02 eV (1.2%), a wider cell (where the site was the same) by 0.01 eV (0.7%), and more held layers by 0.02 eV (0.9%), where the percentages are of those energies' mean size. r²SCAN+rVV10 makes the clean slab a stronger magnet than rev-vdW-DF2 does (1.80 μB an atom against 1.67), and can stand apart on it: counted from CH₄ and H₂, it puts a C atom 0.67 eV higher, against at most 0.13 on the pure metals without spin.", "method": "Plane-wave PAW DFT. rev-vdW-DF2 made the structures and vibrations, from starts that learned potentials proposed, and r²SCAN+rVV10, optB88-vdW and RPBE are single points on those structures. optB88-vdW is close kin to rev-vdW-DF2, so their agreement shows little, and RPBE has no dispersion, so it binds large fragments too weakly. A star marks what is adsorbed. Each fragment is alone in its cell on a clean face, where a film that grows is crowded and rough. Energies are electronic, with no zero-point energy unless they say so. The slab is Co64, with its lowest 32 atoms held, in a cell of 0.85 nm² by 25 Å, with a dipole correction. Its k-mesh is 2×2 shifted for structures and 3×3 shifted for energies, which are extrapolated from a Gaussian smearing of 0.2 eV. Each energy had a search for lower electronic states. rev-vdW-DF2's also tested for a magnet, and the other methods have spin only where it found one. Free molecules and solids were relaxed in rev-vdW-DF2 too, in cells and meshes of their own, and each method has one cutoff for them and the slab. Atoms count as bonded within 1.22 times the sum of their covalent radii plus 0.1 Å, and hollows of different stacking aren't told apart. Wavenumbers are with the slab held still, so by the reduced mass the stretch of a bond to one of its atoms is too low, by up to about half where that atom is much the lighter.", "search": "The learned potential PET-MAD relaxed 112 starts, which were made by docking it at random sites. It then tried 96 changes to the lowest. Another learned potential relaxed 144 more starts. DFT relaxed 5 of the proposed structures.", "known_errors": ["Against 9 binding energies of H, O and small molecules on Ru, Rh and Ir, derived from measurements, the mean absolute error was 0.33 eV (29% of the mean size) in rev-vdW-DF2, 0.49 (43%) in r²SCAN+rVV10, 0.33 (29%) in optB88-vdW and 0.29 (25%) in RPBE. In rev-vdW-DF2, all of them were too strong. RPBE's error is mostly that of NH₃ and two alkanes, which it binds too weakly or not at all. In rev-vdW-DF2, 7 differences between them of over 0.2 eV (0.61 on average) were 25% off, and 100% had the right sign. So rev-vdW-DF2 missed our pass mark (0.2 eV and 25%, with differences under 50% off and 85% right in sign). Trends between faces are barely tested. No measured case had a halogen, a precursor or a large ligand, or was on Mo or a compound.", "In all 26 whole reactions that were checked against tabulated enthalpies (of metal halides, carbonyls and RuO₄), all four methods put the way from the gaseous precursor to the film too far uphill, by a mean 1.6 to 1.9 eV a molecule (47% to 57% of the mean size). Their spread doesn't show this error, and how it's shared among the steps is unknown.", "A random 75 early fragments were searched again, about three times as hard and from another seed. In rev-vdW-DF2 that found a state over 0.1 eV lower (3% of a mean formation energy) in 6 of them, by at most 0.8 eV. The larger ones among them had had about 50 to 65 starts on PET-MAD, where later ones have 112."], "first_starts_that_became_something_else_on_PET-MAD": {"CoO(CH3C(O)CC(CH3)O)* + H*": 10, "Co(acac)* + O*": 1, "CoO(CH3C(O)CHC(CH2)O)* + H*": 1}, "formation_energy_eV": {"reaction": "Co(solid) + 5 CH4(g) + 3 H2O(g) → CoO(acac)* + 9.5 H2(g)", "rev-vdW-DF2": 4.57, "r²SCAN+rVV10": 4.76, "optB88-vdW": 4.21, "RPBE": 6.75, "range": "2.54 eV, 50% of their mean size (0.55 eV without RPBE)", "signs": "agree"}, "in_rev-vdW-DF2": {"bonded": "Co to 3 Co; O to 1 Co; O to 3 Co", "bonds_to_the_slab_Å": {"Co1–Co(s)": [2.29, 2.32, 2.63], "O15–Co(s)": [2.1], "O16–Co(s)": [1.9, 1.94, 1.97]}, "own_bonds_Å": {"C2–C6": 1.51, "Co1–O7": 1.93, "C6–O7": 1.28, "C6–C8": 1.42, "C8–C10": 1.39, "C10–C11": 1.49, "Co1–O15": 1.88, "C10–O15": 1.31, "Co1–O16": 1.9}, "bader_charge_e": -0.85, "bader_charges_e": {"Co1": 0.78, "C2": 0.02, "C6": 0.78, "O7": -1.11, "C8": -0.04, "C10": 0.66, "C11": 0.01, "O15": -1.14, "O16": -0.99}, "work_function_eV": {"clean": 5.21, "with_it": 3.91}, "d_band_centre_of_the_bonded_atoms_when_clean_eV": -1.39, "moment_of_the_cell_μB": {"clean": 106.89, "with_it": 108.29}, "largest_move_of_a_slab_atom_Å": 0.19, "wavenumbers_cm-1": "39 52 64 79 93 110 137 144 148 182 195 258 269 302 317 394 418 425 455 520 588 634 660 778 926 934 994 1004 1009 1013 1177 1257 1337 1344 1352 1404 1417 1422 1424 1483 1536 2853 2954 2972 3011 3045 3050 3112", "poses_and_their_eV_above_it_on_the_structures_mesh": [["Co to 3 Co; O to 1 Co; O to 3 Co", 0.0], ["Co to 3 Co; C to 1 Co (×2); O to 1 Co; O to 3 Co", 0.0], ["Co to 3 Co; C to 1 Co (×2); O to 1 Co; O to 3 Co", 0.22]], "structure_Å": "Co1 0.00 0.00 1.85; C2 0.28 1.98 5.55; H3 -0.67 1.64 5.99; H4 0.11 3.00 5.16; H5 1.05 2.02 6.33; C6 0.65 1.08 4.40; O7 -0.27 0.88 3.54; C8 1.95 0.53 4.34; H9 2.63 0.75 5.17; C10 2.45 -0.26 3.32; C11 3.84 -0.82 3.35; H12 3.82 -1.90 3.16; H13 4.34 -0.61 4.29; H14 4.43 -0.37 2.52; O15 1.74 -0.57 2.26; O16 -1.81 -0.21 1.30; Co(s) -0.70 -1.07 -0.04; Co(s) 1.80 -0.95 0.19; Co(s) 0.59 1.26 0.00; Co(s) -3.18 -0.96 0.09; Co(s) -1.91 1.25 0.09"}, "run_times": ["a search for a fragment's poses with the learned potential PET-MAD (80 atoms): 663 s on 16 vCPUs (Intel Xeon).", "relaxations with a learned potential, and not DFT (80 atoms): 37 s on one shared H100.", "rev-vdW-DF2 relaxation of a slab, 6 runs (64 to 80 atoms): 82 to 748 s each on 16 vCPUs (AMD EPYC, Intel Xeon).", "rev-vdW-DF2 single point on a slab, with a search for lower electronic states, 4 runs (64 to 80 atoms): 125 to 515 s each on 16 vCPUs (AMD EPYC, Intel Xeon).", "r²SCAN+rVV10 single point on a slab, with a search for lower electronic states, 2 runs (64 to 80 atoms): 301 to 691 s each on 16 vCPUs (AMD EPYC).", "optB88-vdW single point on a slab, with a search for lower electronic states, 2 runs (64 to 80 atoms): 136 to 231 s each on 16 vCPUs (AMD EPYC, Intel Xeon).", "RPBE single point on a slab, with a search for lower electronic states, 2 runs (64 to 80 atoms): 103 to 406 s each on 16 vCPUs (AMD EPYC, Intel Xeon).", "rev-vdW-DF2 force constants of an adsorbate by finite differences in the DFT code, 3 runs (80 atoms): 718 to 1,691 s each on 16 vCPUs (AMD EPYC, Intel Xeon)."]}